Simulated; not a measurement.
{"title": "GeH₄(g) + Cl* → H* + GeH₃Cl(g), at a surface Si atom on Cl-covered Si(001)-2×1, strained by −1.5% in its plane", "sort": "exchange with a surface group", "process": "epitaxy on Si from the vapour, or its doping, pretreatment or contamination", "equation": "GeH₄(g) + Cl* → H* + GeH₃Cl(g)", "surface": "Cl-covered Si(001)-2×1, strained by −1.5% in its plane: rows of dimers, eight to a cell. Each dangling bond bears Cl. The site is a surface Si atom. In the equation, * marks a group on the surface.", "molecules": ["germane"], "series": [{"series": "exchange with a surface group, as the strain changes (reaction: GeH₄(g) + Cl* → H* + GeH₃Cl(g); crystal: Si; face: (001)-2×1; cover of the other sites: Cl; at a surface Si atom)", "what_changes": "the strain", "here": "strained by −1.5% in its plane"}, {"series": "exchange with a surface group, as the reaction changes (crystal: Si; face: (001)-2×1; cover of the other sites: Cl; strain: strained by −1.5% in its plane; at a surface Si atom)", "what_changes": "the reaction", "here": "GeH₄(g) + Cl* → H* + GeH₃Cl(g)"}], "method": {"slab": "The slab has 7 atomic layers, and was built, before its strain, at the bulk's r²SCAN+rVV10 lattice constants. Its lowest two layers are held, as is the underside's ending of H. The top's reconstruction and cover were chosen, and weren't tested against others. For this record DFT relaxed all but the 64 held atoms of the slab's 160 (Si₁₁₂H₃₂Cl₁₆), in a periodic cell of 15.14 by 15.14 Å at 90° (2.29 nm²) that is 27.5 Å high.", "dft": "Plane-wave PAW DFT in our DFT code, with a cutoff of 510 eV (around which the plane waves fade out), the single k-point (0.25, 0.25), Gaussian smearing of 0.02 eV and a dipole correction. Each gas is one molecule in a box, at the same cutoff. Structures were converged on r²SCAN+rVV10's own forces, to 0.03 eV/Å unless a doubt says otherwise, by our optimiser, in which a learned potential only chooses the next point. Each energy is then a single point with a search for lower electronic states, magnetic ones included. The values in HSE06-D3(BJ), rev-vdW-DF2, RPBE and ωB97M-V are such single points on r²SCAN+rVV10's structures, and not those methods' own minima or saddles. RPBE has no dispersion term, so can put a state that dispersion binds, as it does a large adsorbed molecule, far too high.", "search": "Paths were searched with the potential PET-MAD (PET-MAD-S 1.6, learned from r²SCAN without spin), with D3(BJ) added. From 1 choice of reacting atoms it relaxed 112 poses with the bonds half made, tried to climb from 17 of them to saddles, and drove the bonds from 10 other starts, and found 15 paths, repeats included. 3 of the lowest paths were then tried in DFT. The record gives one that runs downhill from the gas if there is one, and otherwise the lowest, preferring those without side reactions. Each saddle has a negative curvature in DFT, and was followed down on both sides. A lower path, or another reaction altogether, may exist. Any barrier between the gas and the path's start wasn't searched for in DFT.", "clusters": "A value “on a cluster” is the slab's in ωB97M-V, plus the named method's less ωB97M-V's on H13ClGeSi4, which is cut from each structure around the reacting atoms, with H on its 9 cut bonds. A gas is its own cluster. Those runs are our DFT code's, all-electron and scalar-relativistic, with the functionals in x2c-TZVPPall with added diffuse functions, and with no counterpoise correction. CCSD(T) is on restricted Hartree–Fock orbitals, with a frozen core and frozen natural orbitals, in x2c-TZVPPall, and MP2 adds the step to x2c-QZVPPall with diffuse functions, without extrapolating. Whatever the cluster leaves out, such as most of a molecule's binding by dispersion, stays the hybrid's. As a test of the cut, the change from r²SCAN+rVV10 to ωB97M-V in the barrier differs by 0.11 eV between cluster and slab, or 7% of that value.", "zero_point_terms": "They are harmonic, from the vibrations of 10 atoms at and around the reacting bonds, with all the others held. Each is for r²SCAN+rVV10's own states, and needn't suit a method whose value is between others.", "warnings": "The optimiser's points go through the program's interface for dynamics, which can warn of a trajectory's energy whenever the search jumps to an unrelated structure. A real change of electronic state at a given structure shows against its single point, and is then listed as a doubt."}, "known_errors": ["This sort of step hasn't been checked against measurements. Where 17 of our saddles' energies from the gas were set against experiments, mostly for small molecules on silicon and metals, r²SCAN+rVV10 was off by 0.38 eV on average (70% of their mean size), and too low in 16. On the same structures the error was 0.30 eV (55%) in rev-vdW-DF2, 0.28 eV (51%) in RPBE.", "In 94 random steps of this kind, a second search with two to four times the tries found a path more than 0.1 eV lower, or one with no barrier, in 6, where barriers averaged 1.0 eV. Six slower ones hadn't ended, and neither search can find a mechanism that wasn't among its routes.", "On our structures, mostly of non-metals, VASP's single points repeated 133 of r²SCAN+rVV10's barriers to 0.008 eV on average (1% of their mean size), and 159 reaction energies to 0.012 eV (1%). A finer k-mesh moved such values by under 0.01 eV on average (under 1%), and by 0.17 eV at most.", "Energies are electronic ones, extrapolated to no smearing, with no zero-point, thermal or entropy terms and no spin–orbit coupling. They hold for this slab and coverage, and the slab's size wasn't varied for this case."], "doubts": ["Some of these results are doubtful; see the notes after them."], "reacting_bonds": {"site_and_mechanism": "the two bonds swap partners", "bonds_to_form": ["H162–Si11", "Ge161–Cl159"], "bonds_to_break": ["H162–Ge161", "Si11–Cl159"]}, "outcome": "One saddle was found on the path.", "values": [{"quantity": "barrier", "definition": "The energy of the saddle less that of the path's start.", "eV": {"r²SCAN+rVV10": 1.7, "CCSD(T) on a cluster": 1.85, "HSE06-D3(BJ)": 1.65, "rev-vdW-DF2": 1.58, "RPBE": 2.18, "ωB97M-V": 1.76}, "agreement": "The slab's 4 methods with dispersion span 0.18 eV, or 11% of r²SCAN+rVV10's value.", "zero_point_term_to_add_eV": {"r²SCAN+rVV10": -0.01}}, {"quantity": "saddle's energy from the gas", "definition": "The energy of the saddle less that of the reactants apart. It's negative where the saddle lies below the gas's level.", "eV": {"r²SCAN+rVV10": 1.57, "CCSD(T) on a cluster": 1.69, "HSE06-D3(BJ)": 1.46, "rev-vdW-DF2": 1.45, "RPBE": 2.25, "ωB97M-V": 1.59}, "agreement": "The slab's 4 methods with dispersion agree on the sign, and span 0.14 eV, or 9% of r²SCAN+rVV10's value. RPBE, without dispersion, has the same sign as r²SCAN+rVV10.", "zero_point_term_to_add_eV": {"r²SCAN+rVV10": 0.02}}, {"quantity": "reverse barrier", "definition": "The energy of the saddle less that of the path's end.", "eV": {"r²SCAN+rVV10": 1.21, "CCSD(T) on a cluster": 1.48, "HSE06-D3(BJ)": 1.19, "rev-vdW-DF2": 1.08, "RPBE": 1.12, "ωB97M-V": 1.41}, "agreement": "The slab's 4 methods with dispersion span 0.33 eV, or 27% of r²SCAN+rVV10's value.", "zero_point_term_to_add_eV": {"r²SCAN+rVV10": -0.05}}, {"quantity": "largest rise", "definition": "Each method's own largest rise from one state to a later one, between the reactants and the products, among the states that it calculated. In r²SCAN+rVV10 it's from the path's start to the saddle.", "eV": {"r²SCAN+rVV10": 1.7, "CCSD(T) on a cluster": 1.85, "HSE06-D3(BJ)": 1.65, "rev-vdW-DF2": 1.58, "RPBE": 2.25, "ωB97M-V": 1.76}, "agreement": "The slab's 4 methods with dispersion span 0.18 eV, or 11% of r²SCAN+rVV10's value.", "zero_point_term_to_add_eV": {"r²SCAN+rVV10": -0.01}}, {"quantity": "adsorption energy", "definition": "The energy of the path's start less that of the reactants apart. It's negative where the gas binds, before it reacts. Only places near the reacting sites were searched.", "eV": {"r²SCAN+rVV10": -0.14, "CCSD(T) on a cluster": -0.16, "HSE06-D3(BJ)": -0.19, "rev-vdW-DF2": -0.13, "RPBE": 0.08, "ωB97M-V": -0.16}, "agreement": "The slab's 4 methods with dispersion agree on the sign, and span 0.06 eV, or 43% of r²SCAN+rVV10's value. RPBE, without dispersion, has the opposite sign to r²SCAN+rVV10.", "zero_point_term_to_add_eV": {"r²SCAN+rVV10": 0.03}}, {"quantity": "reaction energy", "definition": "The energy of the products apart less that of the reactants apart. It's negative where the step releases energy. The surface after was relaxed from this path's end, and may not be in its lowest form.", "eV": {"r²SCAN+rVV10": 0.24, "CCSD(T) on a cluster": 0.23, "HSE06-D3(BJ)": 0.26, "rev-vdW-DF2": 0.23, "RPBE": 0.0, "ωB97M-V": 0.23}, "agreement": "The slab's 4 methods with dispersion agree on the sign, and span 0.03 eV, or 12% of r²SCAN+rVV10's value.", "zero_point_term_to_add_eV": {"r²SCAN+rVV10": 0.03}}, {"quantity": "reaction energy before anything leaves", "definition": "The energy of the path's end less that of the reactants apart.", "eV": {"r²SCAN+rVV10": 0.36, "CCSD(T) on a cluster": 0.21, "HSE06-D3(BJ)": 0.27, "rev-vdW-DF2": 0.37, "RPBE": 1.14, "ωB97M-V": 0.18}, "agreement": "The slab's 4 methods with dispersion agree on the sign, and span 0.19 eV, or 53% of r²SCAN+rVV10's value. RPBE, without dispersion, has the same sign as r²SCAN+rVV10.", "zero_point_term_to_add_eV": {"r²SCAN+rVV10": 0.07}}, {"quantity": "desorption energy of what leaves", "definition": "The energy of the products apart less that of the path's end. It includes the surface's relaxation afterwards, and no barrier to it was searched for.", "eV": {"r²SCAN+rVV10": -0.12, "CCSD(T) on a cluster": 0.02, "HSE06-D3(BJ)": -0.01, "rev-vdW-DF2": -0.14, "RPBE": -1.14, "ωB97M-V": 0.05}, "agreement": "The slab's 4 methods with dispersion disagree on the sign, and span 0.19 eV, or 158% of r²SCAN+rVV10's value. RPBE, without dispersion, has the same sign as r²SCAN+rVV10.", "zero_point_term_to_add_eV": {"r²SCAN+rVV10": -0.04}}], "rate_constants": {"about": "log₁₀ of rates in s⁻¹ over one saddle at one site, by harmonic transition-state theory. Each takes its method's energies, and r²SCAN+rVV10's quantum vibrations of the atoms that the zero-point terms cover, with those under 50 cm⁻¹ raised to that. The spread is that of the methods with dispersion. It isn't the whole error, since tunnelling, other paths, anharmonic motion and the other atoms' entropy are left out. None is given where a barrier is too low for the theory, or from a molecule that the method binds by under 3kT. They haven't been checked against measurements, and aren't rates of growth or etching.", "tables": [{"of": "From the gas over the saddle. It's for a free site and an ideal gas at 1 Torr, and holds while adsorbed molecules mostly desorb again. None is given where they would mostly fill the site.", "rates": [{"celsius": 400, "log10_per_second": {"r²SCAN+rVV10": -9.2, "CCSD(T) on a cluster": -10.1, "HSE06-D3(BJ)": -8.4, "rev-vdW-DF2": -8.3, "RPBE": -14.4, "ωB97M-V": -9.4}, "spread_in_decades": 1.8}, {"celsius": 600, "log10_per_second": {"r²SCAN+rVV10": -6.3, "CCSD(T) on a cluster": -7.1, "HSE06-D3(BJ)": -5.7, "rev-vdW-DF2": -5.7, "RPBE": -10.3, "ωB97M-V": -6.5}, "spread_in_decades": 1.4}, {"celsius": 800, "log10_per_second": {"r²SCAN+rVV10": -4.5, "CCSD(T) on a cluster": -5.1, "HSE06-D3(BJ)": -4.0, "rev-vdW-DF2": -3.9, "RPBE": -7.7, "ωB97M-V": -4.6}, "spread_in_decades": 1.2}, {"celsius": 1000, "log10_per_second": {"r²SCAN+rVV10": -3.2, "CCSD(T) on a cluster": -3.7, "HSE06-D3(BJ)": -2.8, "rev-vdW-DF2": -2.7, "RPBE": -5.9, "ωB97M-V": -3.3}, "spread_in_decades": 1.0}]}]}, "states": {"about": "All of these are r²SCAN+rVV10's, unless a key names another method. An atom's number is its place in the cell, and a bonded neighbour is any atom within about 1.3 times the sum of the covalent radii, which at a saddle can be a mere contact. Energies count from the surface before the step, with any arriving gas far away. An imaginary wavenumber is from DFT's curvature along a direction that the optimiser's model gave, so its size is a lower limit. Stiff vibrations are the harmonic ones above 1300 cm⁻¹, of the atoms around the reacting bonds alone. Bader's charges are left out where their basins were doubtful, and on a slab with covalent bonds between like atoms, where their signs can mislead. Löwdin's are on another scale, and are too positive by the electrons that their orbitals miss, as their mean shows. A slab's gap and edges are those of the whole thin slab at its k-points, surface states and underside included, so they aren't the material's own. Those points omit Γ, so they can overstate even the slab's gap, and serve only to compare states. Where a molecule has no bound empty level, its LUMO is a state of its box. The dipole is the whole cell's, and is positive where its positive end is on top.", "in_order": [{"state": "the surface before the step", "is": "a minimum", "lengths_Å": {"Si11–Cl159": 2.06}, "bonded_neighbours_Å": {"Si11": "Cl159 2.06, Si27 2.34, Si23 2.34, Si12 2.41", "Cl159": "Si11 2.06"}, "loewdin_charges_e": {"Si11": 0.37, "Cl159": -0.19, "mean of all atoms": 0.04}, "gap_eV": {"r²SCAN+rVV10": 1.74, "HSE06-D3(BJ)": 2.22}, "band_edges_from_the_vacuum_eV": {"r²SCAN+rVV10": {"highest_filled": -6.27, "lowest_empty": -4.53}, "HSE06-D3(BJ)": {"highest_filled": -6.62, "lowest_empty": -4.4}}, "dipole_e_Å": -1.13}, {"state": "the arriving gas", "is": "a molecule of GeH₄", "lengths_Å": {"H162–Ge161": 1.52}, "stiff_vibrations_per_cm": [2165, 2175, 2176, 2176], "bonded_neighbours_Å": {"Ge161": "H162 1.52, H165 1.52, H164 1.52, H163 1.52", "H162": "Ge161 1.52"}, "loewdin_charges_e": {"Ge161": 0.39, "H162": -0.04, "mean of all atoms": 0.04}, "homo_lumo_gap_eV": {"r²SCAN+rVV10": 8.5, "HSE06-D3(BJ)": 8.66}}, {"state": "the path's start", "is": "a minimum", "energy_eV": -0.14, "lengths_Å": {"H162–Si11": 4.81, "Ge161–Cl159": 3.71, "H162–Ge161": 1.52, "Si11–Cl159": 2.06}, "stiff_vibrations_per_cm": [2155, 2164, 2170, 2177], "bonded_neighbours_Å": {"Si11": "Cl159 2.06, Si23 2.34, Si27 2.34, Si12 2.41", "Cl159": "Si11 2.06", "Ge161": "H162 1.52, H164 1.52, H163 1.52, H165 1.52", "H162": "Ge161 1.52"}, "loewdin_charges_e": {"Si11": 0.37, "Cl159": -0.19, "Ge161": 0.37, "H162": -0.05, "mean of all atoms": 0.04}, "gap_eV": {"r²SCAN+rVV10": 1.74, "HSE06-D3(BJ)": 2.22}, "dipole_e_Å": -1.15}, {"state": "the saddle", "is": "a saddle", "energy_eV": 1.57, "lengths_Å": {"H162–Si11": 1.59, "Ge161–Cl159": 2.58, "H162–Ge161": 1.87, "Si11–Cl159": 2.42}, "angles_deg": {"Ge161–H162–Si11": 138, "Cl159–Si11–H162": 75, "H162–Ge161–Cl159": 67, "Si11–Cl159–Ge161": 80}, "imaginary_wavenumber_per_cm": 300, "stiff_vibrations_per_cm": [1688, 2128, 2167, 2217], "bonded_neighbours_Å": {"Si11": "H162 1.59, Si27 2.33, Si23 2.34, Si12 2.43, Cl159 2.42", "Cl159": "Si11 2.42, Ge161 2.58", "Ge161": "H164 1.51, H163 1.52, H165 1.53, H162 1.87, Cl159 2.58", "H162": "Si11 1.59, Ge161 1.87"}, "loewdin_charges_e": {"Si11": 0.32, "Cl159": -0.32, "Ge161": 0.62, "H162": -0.11, "mean of all atoms": 0.04}, "gap_eV": {"r²SCAN+rVV10": 1.71, "HSE06-D3(BJ)": 2.18}, "dipole_e_Å": -0.71}, {"state": "the path's end", "is": "a minimum", "energy_eV": 0.36, "lengths_Å": {"H162–Si11": 1.48, "Ge161–Cl159": 2.18, "H162–Ge161": 2.9, "Si11–Cl159": 3.34}, "stiff_vibrations_per_cm": [2175, 2198, 2201, 2217], "bonded_neighbours_Å": {"Si11": "H162 1.48, Si23 2.33, Si27 2.34, Si12 2.38", "Cl159": "Ge161 2.18", "Ge161": "H164 1.52, H163 1.52, H165 1.52, Cl159 2.18", "H162": "Si11 1.48"}, "loewdin_charges_e": {"Si11": 0.18, "Cl159": -0.27, "Ge161": 0.61, "H162": -0.05, "mean of all atoms": 0.04}, "gap_eV": {"r²SCAN+rVV10": 1.77, "HSE06-D3(BJ)": 2.25}, "dipole_e_Å": -0.7}, {"state": "the surface after the step", "is": "a minimum", "lengths_Å": {"H162–Si11": 1.49}, "stiff_vibrations_per_cm": [2194], "bonded_neighbours_Å": {"Si11": "H162 1.49, Si27 2.34, Si23 2.34, Si12 2.40", "H162": "Si11 1.49"}, "loewdin_charges_e": {"Si11": 0.16, "H162": -0.01, "mean of all atoms": 0.04}, "gap_eV": {"r²SCAN+rVV10": 1.76, "HSE06-D3(BJ)": 2.24}, "band_edges_from_the_vacuum_eV": {"r²SCAN+rVV10": {"highest_filled": -6.24, "lowest_empty": -4.49}, "HSE06-D3(BJ)": {"highest_filled": -6.59, "lowest_empty": -4.35}}, "dipole_e_Å": -1.08}, {"state": "the leaving gas", "is": "a molecule of GeH₃Cl", "lengths_Å": {"Ge161–Cl159": 2.15}, "stiff_vibrations_per_cm": [2168, 2184, 2185], "bonded_neighbours_Å": {"Cl159": "Ge161 2.15", "Ge161": "H163 1.52, H164 1.52, H165 1.52, Cl159 2.15"}, "loewdin_charges_e": {"Cl159": -0.29, "Ge161": 0.65, "mean of all atoms": 0.05}, "homo_lumo_gap_eV": {"r²SCAN+rVV10": 6.65, "HSE06-D3(BJ)": 7.32}}]}, "structures": {"about": "Positions in Å of the reacting groups and the atoms that hold them, with the vacuum along +z. The slab is periodic in its plane, so two bonded atoms may be printed a cell apart. The minima and saddles are r²SCAN+rVV10's.", "the path's start": "Si11 8.26 7.57 15.08; Si12 10.67 7.57 15.09; Si23 7.65 5.68 13.85; Si27 7.65 9.47 13.85; Cl159 7.53 7.56 17.01; Ge161 8.89 8.92 20.19; H162 9.73 9.66 19.15; H163 7.42 9.24 19.96; H164 9.11 7.43 20.04; H165 9.29 9.36 21.59", "the saddle": "Si11 8.23 7.59 15.10; Si12 10.66 7.56 15.04; Si23 7.69 5.69 13.84; Si27 7.68 9.46 13.82; Cl159 6.00 7.53 16.05; Ge161 7.39 7.89 18.19; H162 8.45 7.78 16.66; H163 6.10 8.54 18.66; H164 7.54 6.42 18.52; H165 8.58 8.76 18.60", "the path's end": "Si11 8.33 7.54 15.10; Si12 10.71 7.56 15.05; Si23 7.67 5.69 13.83; Si27 7.68 9.46 13.94; Cl159 5.75 9.12 16.51; Ge161 6.18 8.46 18.55; H162 7.97 7.40 16.53; H163 5.08 9.05 19.40; H164 6.16 6.94 18.49; H165 7.56 9.02 18.86"}, "notes_on_the_results": {"doubts": ["The products apart lie below the path's end, so the surface or the molecule has rearranged, and the desorption energy is no plain binding energy."]}, "run_times": ["relaxations with the learned potential PET-MAD and D3(BJ) (160 atoms): 39 s on 8 vCPUs (AMD EPYC).", "search for the step's paths with the learned potential PET-MAD and D3(BJ) (165 atoms): 3,709 s on 16 vCPUs (AMD EPYC).", "r²SCAN+rVV10 relaxation in our DFT code, with the learned potential PET-MAD choosing the steps, 3 runs (160 to 165 atoms): 51 to 101 s each on 16 vCPUs (AMD EPYC, Intel Xeon).", "r²SCAN+rVV10 single point in our DFT code, with a search for lower electronic states, 6 runs (160 to 165 atoms): 135 to 213 s each on 16 vCPUs (AMD EPYC, Intel Xeon).", "r²SCAN+rVV10 relaxation of a molecule in our DFT code, with the learned potential PET-MAD choosing the steps, 2 runs (5 atoms): 18 to 39 s each on 8 vCPUs (AMD EPYC, Intel Xeon).", "r²SCAN+rVV10 single point of a molecule in our DFT code, with a search for lower electronic states, 2 runs (5 atoms): 19 to 44 s each on 8 vCPUs (AMD EPYC, Intel Xeon).", "r²SCAN+rVV10 search for saddles and their ends in our DFT code, with the learned potential PET-MAD choosing the steps (165 atoms): 1,332 s on 16 vCPUs (AMD EPYC).", "rev-vdW-DF2 single point of a molecule in our DFT code, with a search for lower electronic states, 2 runs (5 atoms): 11 to 23 s each on 8 vCPUs (AMD EPYC, Intel Xeon).", "RPBE single point of a molecule in our DFT code, with a search for lower electronic states, 2 runs (5 atoms): 6 to 8 s each on 8 vCPUs (AMD EPYC).", "HSE06-D3(BJ) single point of a molecule in our DFT code, with a search for lower electronic states, 2 runs (5 atoms): 16 to 25 s each on 8 vCPUs (AMD EPYC).", "ωB97M-V single point of a molecule in our DFT code, with a search for lower electronic states, 2 runs (5 atoms): 36 to 66 s each on 8 vCPUs (AMD EPYC).", "rev-vdW-DF2 single point in our DFT code, with a search for lower electronic states (160 atoms): 62 s on 16 vCPUs (AMD EPYC).", "RPBE single point in our DFT code, with a search for lower electronic states (160 atoms): 49 s on 16 vCPUs (AMD EPYC).", "HSE06-D3(BJ) single point in our DFT code, with a search for lower electronic states (160 atoms): 24 s on one H100.", "ωB97M-V single point in our DFT code, with a search for lower electronic states (160 atoms): 77 s on one H200.", "rev-vdW-DF2 single points on 4 structures in our DFT code, with a search for lower electronic states (165 atoms): 359 s on 16 vCPUs (AMD EPYC).", "RPBE single points on 4 structures in our DFT code, with a search for lower electronic states (165 atoms): 389 s on 16 vCPUs (AMD EPYC).", "HSE06-D3(BJ) single points on 4 structures in our DFT code, with a search for lower electronic states (165 atoms): 85 s on one H200.", "ωB97M-V single points on 4 structures in our DFT code, with a search for lower electronic states (165 atoms): 291 s on one H200.", "r²SCAN+rVV10 force constants by finite differences in our DFT code, 5 runs (160 to 165 atoms): 336 to 1,192 s each on 16 vCPUs (AMD EPYC).", "r²SCAN+rVV10 force constants by finite differences in our DFT code, 2 runs (5 atoms): 53 to 68 s each on 8 vCPUs (AMD EPYC).", "single points of a molecule or a capped cluster in HSE06-D3(BJ), ωB97M-V, r²SCAN+rVV10, in a triple-zeta basis, in our DFT code, 7 runs (5 to 19 atoms): 4 to 14 s each on 8 vCPUs (AMD EPYC).", "CCSD(T) of a molecule or a capped cluster in a triple-zeta basis, with MP2 in a quadruple-zeta one, in our DFT code, 4 runs (5 to 14 atoms): 5 to 60 s each on 8 vCPUs (AMD EPYC, Intel Xeon).", "CCSD(T) of a molecule or a capped cluster in a triple-zeta basis, with MP2 in a quadruple-zeta one, in our DFT code, 3 runs (19 atoms): 47 to 107 s each on 16 vCPUs (AMD EPYC)."]}